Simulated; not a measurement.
{"series": "C on B's site in BP, at each charge, as a scatterer of heat", "what_changes": "the charge", "about": "These values are gathered from the members' own records, and the series may have further members that aren't given here. A pair of members is compared in the methods that have both. The methods disagree on it if two put it in opposite orders, each by more than any stated margin, and it's otherwise too close to tell if one is within that margin. Signs are counted likewise. A percentage is null where the mean size is within the margin. Agreement between methods doesn't show that they're right.", "quantities": [{"quantity": "the thermal resistivity that 1e20 defects per cm³ add at 300 K, in m K/kW", "methods_and_checks": ["Each value is from VASP's force constants in that method, our T-matrix for one defect, and phono3py's Boltzmann equation, with our own sum over the three lowest branches. HSE06 and PBEsol take part of their force constants from r²SCAN, so the three aren't independent. Scattering by free carriers is left out, and for dopants that give them the measured added resistivity is typically four times r²SCAN's. For other impurities r²SCAN's is typically off by a factor of 1.6, either way. Both missed our pass mark of 1.5. Defects nearly always lower the conductivity, so the tally of signs says little here."], "members": [{"member": "a charge of +1", "r²SCAN": 0.126, "HSE06": 0.14, "PBEsol": 0.135}, {"member": "a charge of 0", "r²SCAN": 0.374, "HSE06": 0.35, "PBEsol": 0.278}], "agreement": {"all methods": {"on_each_member's_sign": {"agree": 2, "disagree": 0}, "on_each_pair's_order": {"agree": 1, "disagree": 0}}, "HSE06 against r²SCAN": {"on_each_member's_sign": {"agree": 2, "disagree": 0}, "on_each_pair's_order": {"agree": 1, "disagree": 0}, "mean_difference": -0.005, "mean_absolute_difference_as_percent_of_the_mean_size": 7.6, "mean_absolute_difference_in_changes_between_members_as_percent_of_their_mean_size": 15.3}, "PBEsol against r²SCAN": {"on_each_member's_sign": {"agree": 2, "disagree": 0}, "on_each_pair's_order": {"agree": 1, "disagree": 0}, "mean_difference": -0.0435, "mean_absolute_difference_as_percent_of_the_mean_size": 21.0, "mean_absolute_difference_in_changes_between_members_as_percent_of_their_mean_size": 42.3}}}, {"quantity": "the fall in the conductivity, as a mean over directions, at 300 K with 1e20 defects per cm³, in per cent", "methods_and_checks": ["Each value is from VASP's force constants in that method, our T-matrix for one defect, and phono3py's Boltzmann equation, with our own sum over the three lowest branches. HSE06 and PBEsol take part of their force constants from r²SCAN, so the three aren't independent. Scattering by free carriers is left out, and for dopants that give them the measured added resistivity is typically four times r²SCAN's. For other impurities r²SCAN's is typically off by a factor of 1.6, either way. Both missed our pass mark of 1.5. Defects nearly always lower the conductivity, so the tally of signs says little here."], "members": [{"member": "a charge of +1", "r²SCAN": 5.4, "HSE06": 6.7, "PBEsol": 6.0}, {"member": "a charge of 0", "r²SCAN": 14.4, "HSE06": 15.2, "PBEsol": 11.7}], "agreement": {"margin": 1.0, "all methods": {"on_each_member's_sign": {"agree": 2, "disagree": 0}, "on_each_pair's_order": {"agree": 1, "disagree": 0}}, "HSE06 against r²SCAN": {"on_each_member's_sign": {"agree": 2, "disagree": 0}, "on_each_pair's_order": {"agree": 1, "disagree": 0}, "mean_difference": 1.05, "mean_absolute_difference_as_percent_of_the_mean_size": 10.6, "mean_absolute_difference_in_changes_between_members_as_percent_of_their_mean_size": 5.6}, "PBEsol against r²SCAN": {"on_each_member's_sign": {"agree": 2, "disagree": 0}, "on_each_pair's_order": {"agree": 1, "disagree": 0}, "mean_difference": -1.05, "mean_absolute_difference_as_percent_of_the_mean_size": 16.7, "mean_absolute_difference_in_changes_between_members_as_percent_of_their_mean_size": 36.7}}}, {"quantity": "the guest's mean stiffness against being moved alone, as a change in per cent from that of the atom that it replaces", "methods_and_checks": ["Each value is from VASP's force constants in that method, our T-matrix for one defect, and phono3py's Boltzmann equation, with our own sum over the three lowest branches. HSE06 and PBEsol take part of their force constants from r²SCAN, so the three aren't independent. Scattering by free carriers is left out, and for dopants that give them the measured added resistivity is typically four times r²SCAN's. For other impurities r²SCAN's is typically off by a factor of 1.6, either way. Both missed our pass mark of 1.5."], "members": [{"member": "a charge of +1", "r²SCAN": -4.0, "HSE06": 0.0, "PBEsol": -4.0}, {"member": "a charge of 0", "r²SCAN": -13.0, "HSE06": -8.0, "PBEsol": -10.0}], "agreement": {"margin": 2.0, "all methods": {"on_each_member's_sign": {"agree": 1, "disagree": 0, "too_close_to_tell": 1}, "on_each_pair's_order": {"agree": 1, "disagree": 0}}, "HSE06 against r²SCAN": {"on_each_member's_sign": {"agree": 1, "disagree": 0, "too_close_to_tell": 1}, "on_each_pair's_order": {"agree": 1, "disagree": 0}, "mean_difference": 4.5, "mean_absolute_difference_as_percent_of_the_mean_size": 52.9, "mean_absolute_difference_in_changes_between_members_as_percent_of_their_mean_size": 11.1}, "PBEsol against r²SCAN": {"on_each_member's_sign": {"agree": 2, "disagree": 0}, "on_each_pair's_order": {"agree": 1, "disagree": 0}, "mean_difference": 1.5, "mean_absolute_difference_as_percent_of_the_mean_size": 17.6, "mean_absolute_difference_in_changes_between_members_as_percent_of_their_mean_size": 33.3}}}]}